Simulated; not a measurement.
{"formula": "Sc2ZrIr3", "space_group": "Cmmm", "property": "optical response and colour of a metal", "method": {"name": "r²SCAN", "program": "dft", "known_error": "In our tests on 21 metals, its reflectance near 633 nm missed the measured one by 4 percentage points in the median, but by 19 to 28 in copper, TiN and AuAl₂, and in an earlier test by 38 in VN."}, "notes": ["The spectrum is that of independent particles, without local fields or spin–orbit coupling. The free electrons' damping isn't calculated, but taken as 0.1 eV. The transitions between bands are smeared by 0.1 eV, and their lifetimes, which would smooth peaks and dips, are left out.", "A reflectance is a flat surface's at normal incidence, and the colour is that of its mirror reflection in daylight. They and ε are means over polarisations. The film is free-standing and has that mean ε, and the sunlight is AM1.5G. The sphere is far smaller than the wavelength, and a value for a range is a mean over photon energy. The dip is the lowest clear local minimum from 390 to 750 nm, and its place is only rough.", "The lowest plasmon is taken as the first energy at which ε₁ rises through zero with an ε₂ under 2, or under 5 if that zero is sharp. The strongest peak of energy loss can lie far higher. Over 8 eV ε₁ often grazes zero, so the plasmon can be many eV wide, and another zero could have counted. Its energy hasn't been tested against measurement."], "structure": {"cell": {"a": 4.453, "b": 13.353, "c": 3.442}, "sites": [["Sc", "4i", 0, 0.3309, 0], ["Zr", "2a", 0, 0, 0], ["Ir", "2c", 0.5, 0, 0.5], ["Ir", "4j", 0, 0.1652, 0.5]], "relaxed_in": "r²SCAN", "starting_structure": "a calculated one from the Alexandria database"}, "values": {"unscreened_plasma_energy_of_free_electrons_eV": 5.19, "least_unscreened_plasma_energy_over_polarisations_eV": 3.42, "polarisation_of_plasmon_and_onset": "along c", "lowest_plasmon_eV": 13.39, "interband_onset_eV": null, "reflectance_percent": {"450 nm": 39, "550 nm": 44, "633 nm": 57, "650 nm": 59}, "permittivity_at_633_nm": {"ε1": -3.6, "ε2": 16}, "dip_in_reflectance": {"wavelength_nm": 450, "reflectance_percent": 39}, "interband_ε2": {"0.5 eV": 37, "0.75 eV": 32, "1 eV": 27, "1.25 eV": 30, "1.5 eV": 29, "2 eV": 15, "3 eV": 13, "5 eV": 16}, "plasmonic_quality_−ε1/ε2_at_633_nm": 0.23, "colour_CIELAB": {"L*": 74, "a*": 6, "b*": 7, "C*": 9}, "sunlight_absorbed_by_an_opaque_piece_percent": 41, "daylight_through_a_10_nm_film_percent": 32, "width_of_hyperbolic_range_eV": 0.0, "absorption_of_a_small_sphere_in_water_um2_per_um3": {"400 to 700 nm": 16, "700 to 1350 nm": 4.4}, "mean_interband_ε2_from_800_to_2500_nm": 30}, "ground_state": {"method": "r²SCAN", "program": "dft", "energy_above_hull_meV_per_atom": 27, "magnetic_order": "none"}, "notes_on_the_results": {"notes": ["The free electrons' plasma energy is 5.19 eV (3.6 along a, 3.4 along b and 7.5 along c). The plasmon is given for light polarised along c, where the crystal conducts best. That polarisation's ε₁ first rises through zero at 2.28 eV, but with an ε₂ of 6.6 that is too damped to count as a plasmon. The lowest zero that is sharp, or has little loss, is the plasmon at 13.39 eV.", "Up to 8 eV, the mean ε₂ of the transitions between bands has a local peak of 20 at 4.4 eV. For light polarised along c, the ε₂ of the transitions between bands is already over 1 at 0.3 eV, the lowest energy that is looked at, so no onset is given. A clear window, in which it stays under 1 just above the plasmon, is looked for only where the plasmon lies under 5 eV.", "Between 0.5 and 5 eV, a small sphere of it in water absorbs with its most prominent peak at 2.16 eV, where its cross-section for each volume is 19 μm² per μm³ and ε is −1.8 + 6.8i for the polarisation that absorbs most. By 5 eV that cross-section has risen further, to 34. The sphere's plasmon needs ε₁ near −3.5 and a small ε₂.", "From 0.55 eV to 1.51 eV, ε₁ is negative for one polarisation and positive for another, and that is the widest of several such stretches. But to count as hyperbolic it has to be larger in size than ε₂ in both, and no such range is 0.05 eV wide. Within that stretch it comes nearest at 1.16 eV, where ε is 11 + 37i along a, 12 + 37i along b and −25 + 16i along c."]}, "run_times": {"this_property": ["r²SCAN single point with independent-particle optics (6 atoms, 560 k-points, 140-point k-mesh for the optics, 107 bands, k·p interpolation between the k-points): 87 s on 4 vCPUs (Intel Xeon)."]}}